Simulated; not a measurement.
{"formula": "KHgSbBr6", "space_group": "P312", "property": "Bader charges", "method": {"name": "r²SCAN+rVV10, with Bader's analysis of the density", "program": "our DFT code", "known_error": "In our tests on over 100 crystals, our DFT code's and VASP's mean charges of an element differed by 0.01 e in the median, and by about 0.3 e at most, in perchlorates, where our DFT code's match a calculation with all the electrons."}, "notes": ["A Bader charge is not an oxidation state: in a salt it's usually smaller, and in an alloy it also counts how the atoms share the space.", "Our own script averages the atoms' charges, and gives any maximum of the density on a bond between two like atoms of a non-metal or metalloid to those atoms.", "The values leave out spin–orbit coupling.", "The remaining notes are on the crystal's structure and ground state.", "The gap of a halide in r²SCAN+rVV10 is typically 25 to 35% too narrow, by our tests."], "structure": {"cell": {"a": 7.234, "c": 6.899}, "sites": [["K", "1a", 0, 0, 0], ["Hg", "1d", "1/3", "2/3", 0.5], ["Sb", "1f", "2/3", "1/3", 0.5], ["Br", "6l", 0.3693, -0.0002, 0.2629]], "relaxed_in": "r²SCAN+rVV10", "starting_structure": "a calculated one from the Alexandria database"}, "values": {"mean_charges_e": {"K": 0.85, "Hg": 0.8, "Sb": 1.45, "Br": -0.52}, "mean_basin_volumes_Å3": {"K": 22.1, "Hg": 21.1, "Sb": 20.6, "Br": 40.4}}, "ground_state": {"method": "r²SCAN+rVV10", "program": "our DFT code", "energy_above_hull_meV_per_atom": 46, "magnetic_order": "none"}, "notes_on_the_results": {"notes": ["The basins leave out 2% of the cell, where the density is under 0.001 electrons per bohr³."]}, "run_times": {"this_property": ["Our DFT code, r²SCAN+rVV10 single point with Bader charges (9 atoms, 150 k-points): 37 s on 4 vCPUs (Intel Xeon)."]}}